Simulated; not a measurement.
{"material": "amorphous SiO₂/largely crystalline HfO₂ with an oxide layer of 75% Gd and 25% Th", "family": "dipole layers between amorphous silica and largely crystalline hafnia", "design": {"dopant": "Gd", "codopant": "Th", "share": 25}, "added_cations_1e14_per_cm2": {"Gd": 5.44, "Th": 1.81}, "method": "Learned potentials made this structure. NEP89 quenched the two films, and PET-MAD relaxed them, and then, with every mass set to 25 u, melted the middle of the stack at 5000 K, held it at 3200 K for 4.5 ps, cooled it to 1400 K in 9 ps and then to 100 K, and relaxed it. r²SCAN in VASP at 420 eV (PAW, Γ point, dipole correction) then relaxed it for up to 12 steps, towards 0.12 eV/Å. Atoms tagged 0 stayed where the potentials put them, and those tagged 2 moved as one body. A threshold shift is the vacuum step of a blank, which is the same stack with a layer of HfO₂, less this stack's. The learned potential is poor for open 4f shells, so it melted Y in place of Gd, and only the DFT relaxation tells the two apart. There Gd is trivalent, with its 4f electrons held in the core, so their levels are left out of the gap. Our DFT code has no PAW file of Eu, Gd or Yb with 4f in the core, so VASP calculated these cells. The undoped ones are our DFT code's.", "check_against_measurements": "This method missed its check: for six elements, differences between mean shifts were 0.32 V off, where 0.25 was allowed and predicting no change gives 0.44. That supports a large change's direction, and not its size. The other quantities are unchecked. Measured with Gd alone, in other stacks: about −0.35 V from a cap of unknown dose, though +0.11 V without the gate's silicon overlayer (Caraveo-Frescas et al., Applied Physics Letters, 2012). No measured shift was compared for Th.", "limits": "There is no silicon channel, gate metal or fixed charge, and the layer was put at the interface by hand. The potentials have no explicit long-range electrostatics. PET-MAD's energies favour large dipoles more than r²SCAN's do, so it probably exaggerates differences between layers. The slab's free faces can set its gap. The melt's height is fixed by an assumed volume for each oxide, which the added thickness mostly repeats.", "note": "This is one small glass. Its step scatters from glass to glass by 0.6 to 1.2 V, depending on the layer, so only the mean of many is a prediction. A state's shares are of its weight inside VASP's PAW spheres, and another division would give other shares.", "zero_of_the_shifts": "The blank only adds HfO₂ to HfO₂, which should shift nothing, yet its vacuum step lies 0.26 ± 0.05 V from that of the stack with no layer, for an unknown cause. So the zero of these shifts is unsure by about that much, and those from the blank were mostly more negative than the measured ones.", "threshold_shift_of_all_cells_V": {"mean": -0.355, "standard_error": 0.073, "cells": 128, "mean_from_the_stack_with_no_layer": -0.09}, "r2SCAN": {"vacuum_step_hafnia_less_silica_eV": -0.737, "slab_gap_eV": 3.298, "highest_filled_state_shares": {"Si": 0.0, "O": 0.94, "Hf": 0.02, "Gd": 0.02, "Th": 0.01}, "lowest_empty_state_shares": {"Si": 0.0, "O": 0.19, "Hf": 0.81, "Gd": 0.0, "Th": 0.01}, "threshold_shift_V": -0.424, "largest_force_left_eV_per_angstrom": 0.095, "dopants": {"Gd": {"effective_coordination_number": 5.36, "oxygen_bond_angstrom": 2.296, "share_of_its_oxygens_on_Si": 0.46, "share_of_its_oxygens_on_Hf": 0.54}, "Th": {"effective_coordination_number": 5.11, "oxygen_bond_angstrom": 2.346, "share_of_its_oxygens_on_Si": 0.17, "share_of_its_oxygens_on_Hf": 0.75}}, "Si_O_Si_bridges": 40, "oxygens_on_one_Si": 16, "O_O_bonds": 0}, "structure_from_the_learned_potentials": {"cell_angstrom": [10.5, 10.5, 30.0], "elements": "Si Si O O Si O Si O Si Si O O O O O O Si O O Si O O Si O O O O O Si O O O O Si O O Si Si O O Si O Si Si O O Si Si O O O O O O Si O O O O O O O Si O O Si O Si Si O O Si O O O O O O Hf O Hf O O O Hf O O O O O O O Hf O O Hf O O O Hf O Hf Hf Hf Hf O Hf O Hf Hf O Hf O O O O O Hf O O Hf Hf O O Hf Hf O O O O O O O O O Hf Hf O O O Hf O Hf Hf Gd O O Gd O O O Th O O O O O O O Gd Th O Gd Gd Gd", "tags": "010100001110000111011110010011111110011000011100010101100011100111101110222111122111211111221222111121221221211221212112212121111211122211211112111111111111111111111", "positions_angstrom": [[4.026, 0.804, 6.266], [9.848, 4.624, 11.378], [7.85, 9.579, 5.42], [8.307, 5.018, 11.712], [6.425, 9.243, 6.177], [7.815, 1.216, 8.633], [9.622, 6.257, 6.095], [5.628, 2.714, 8.913], [4.166, 3.872, 12.058], [2.554, 9.421, 11.19], [0.394, 5.904, 11.748], [0.784, 2.546, 5.575], [5.471, 4.987, 5.626], [0.204, 5.222, 5.394], [9.85, 6.064, 7.714], [4.129, 9.433, 11.098], [6.671, 1.736, 9.658], [1.911, 10.142, 9.858], [6.724, 6.075, 7.687], [6.699, 6.662, 9.256], [10.14, 4.485, 9.783], [3.447, 4.908, 13.049], [9.358, 2.195, 13.294], [9.876, 7.841, 5.748], [8.093, 5.905, 5.585], [4.415, 4.268, 17.724], [2.8, 4.302, 5.514], [1.184, 4.244, 7.587], [6.955, 4.318, 11.145], [6.507, 9.009, 12.175], [1.686, 6.039, 9.352], [2.75, 2.188, 9.034], [0.619, 3.15, 16.522], [4.034, 3.279, 9.014], [7.38, 2.822, 10.649], [3.598, 0.368, 7.799], [8.024, 10.09, 8.543], [1.083, 6.878, 10.578], [6.277, 5.332, 10.09], [4.524, 2.376, 6.11], [1.084, 0.961, 5.878], [5.212, 10.276, 5.793], [9.383, 9.387, 5.989], [5.718, 9.284, 10.813], [5.489, 3.583, 15.216], [2.144, 7.799, 11.348], [1.238, 4.073, 5.976], [2.177, 0.593, 8.588], [4.113, 4.438, 7.767], [1.933, 9.916, 12.578], [6.049, 7.687, 5.779], [3.942, 2.363, 12.59], [2.629, 0.649, 5.397], [5.817, 7.978, 9.753], [0.373, 4.414, 17.457], [6.734, 9.429, 7.78], [9.28, 9.691, 7.595], [1.032, 0.646, 7.466], [6.049, 0.348, 10.277], [10.05, 3.25, 12.195], [0.041, 7.862, 9.846], [10.432, 10.447, 5.296], [4.257, 4.004, 6.209], [4.398, 0.21, 14.128], [5.831, 4.022, 12.29], [9.089, 8.176, 10.501], [8.418, 9.57, 10.013], [0.467, 5.274, 8.607], [7.264, 10.324, 16.142], [8.181, 7.02, 9.822], [9.442, 8.322, 12.064], [6.55, 6.152, 6.092], [5.466, 9.837, 23.892], [7.932, 8.418, 22.549], [2.917, 9.96, 24.005], [9.476, 9.494, 19.651], [1.95, 6.608, 20.294], [0.171, 1.272, 22.0], [6.16, 3.137, 20.109], [10.44, 9.988, 24.048], [9.768, 1.414, 23.695], [9.023, 2.841, 14.733], [0.22, 8.202, 21.956], [10.24, 5.62, 16.567], [9.535, 4.751, 23.562], [6.245, 1.105, 16.022], [4.968, 6.507, 15.911], [7.567, 6.728, 20.606], [1.301, 0.869, 18.417], [10.472, 4.966, 21.767], [3.028, 6.618, 23.933], [7.956, 4.566, 22.378], [7.824, 8.388, 19.365], [0.532, 3.077, 23.842], [8.401, 6.444, 24.023], [6.688, 10.022, 22.322], [3.702, 1.07, 17.966], [7.836, 7.286, 17.574], [9.177, 1.484, 17.61], [3.924, 7.988, 20.111], [5.496, 1.362, 22.086], [3.01, 4.686, 19.489], [4.171, 8.3, 23.443], [1.861, 3.073, 22.316], [10.16, 1.541, 15.864], [2.684, 8.327, 22.029], [1.573, 10.024, 22.399], [7.047, 4.633, 19.163], [4.223, 1.114, 23.696], [9.6, 7.438, 16.63], [7.273, 9.854, 17.692], [9.593, 8.093, 23.6], [0.341, 6.503, 23.904], [5.284, 8.191, 21.75], [2.762, 4.865, 22.088], [4.233, 9.466, 16.869], [5.749, 1.804, 24.704], [0.666, 8.246, 19.555], [4.144, 10.159, 20.1], [8.619, 3.023, 24.404], [6.897, 6.392, 22.505], [8.872, 5.074, 20.154], [8.007, 0.934, 22.974], [2.639, 7.388, 14.628], [4.291, 5.001, 23.597], [4.819, 2.509, 16.793], [2.562, 8.492, 18.706], [1.549, 2.906, 20.296], [5.5, 4.751, 21.926], [3.447, 3.078, 23.766], [1.384, 0.163, 15.64], [9.746, 6.791, 19.366], [3.193, 2.652, 15.598], [5.52, 6.83, 23.879], [2.701, 1.209, 22.174], [1.655, 6.528, 22.334], [2.782, 1.235, 19.826], [1.481, 10.088, 20.454], [5.979, 4.356, 24.384], [6.02, 1.844, 18.634], [2.267, 9.994, 17.267], [4.024, 2.994, 20.115], [5.414, 10.324, 18.525], [6.808, 2.871, 23.464], [8.227, 9.513, 13.459], [3.86, 4.02, 10.464], [1.863, 4.947, 17.897], [0.972, 8.052, 13.52], [0.105, 1.22, 13.69], [9.693, 8.02, 14.76], [8.713, 0.062, 15.473], [9.743, 1.421, 19.587], [8.091, 2.711, 20.602], [0.442, 8.616, 17.497], [4.402, 6.079, 19.61], [6.892, 10.006, 20.292], [6.742, 9.144, 15.123], [5.61, 8.198, 18.919], [8.021, 1.293, 12.901], [5.876, 1.895, 13.794], [3.495, 5.065, 15.302], [9.959, 4.051, 18.788], [2.502, 1.212, 13.928], [4.589, 8.654, 14.906], [5.868, 6.14, 17.883]]}, "structure_after_r2SCAN": {"cell_angstrom": [10.5, 10.5, 30.0], "elements": "Si Si O O Si O Si O Si Si O O O O O O Si O O Si O O Si O O O O O Si O O O O Si O O Si Si O O Si O Si Si O O Si Si O O O O O O Si O O O O O O O Si O O Si O Si Si O O Si O O O O O O Hf O Hf O O O Hf O O O O O O O Hf O O Hf O O O Hf O Hf Hf Hf Hf O Hf O Hf Hf O Hf O O O O O Hf O O Hf Hf O O Hf Hf O O O O O O O O O Hf Hf O O O Hf O Hf Hf Gd O O Gd O O O Th O O O O O O O Gd Th O Gd Gd Gd", "tags": "010100001110000111011110010011111110011000011100010101100011100111101110222111122111211111221222111121221221211221212112212121111211122211211112111111111111111111111", "positions_angstrom": [[4.026, 0.804, 6.266], [9.851, 4.657, 11.377], [7.85, 9.579, 5.42], [8.311, 5.058, 11.716], [6.425, 9.243, 6.177], [7.815, 1.216, 8.633], [9.622, 6.257, 6.095], [5.628, 2.714, 8.913], [4.155, 3.993, 12.029], [2.554, 9.452, 11.185], [0.394, 5.935, 11.741], [0.784, 2.546, 5.575], [5.471, 4.987, 5.626], [0.204, 5.222, 5.394], [9.85, 6.064, 7.714], [4.118, 9.467, 11.022], [6.685, 1.755, 9.664], [1.89, 10.165, 9.86], [6.724, 6.075, 7.687], [6.704, 6.682, 9.247], [10.137, 4.495, 9.784], [3.45, 5.068, 12.983], [9.316, 2.236, 13.262], [9.876, 7.841, 5.748], [8.093, 5.905, 5.585], [4.339, 4.468, 17.715], [2.8, 4.302, 5.514], [1.184, 4.244, 7.587], [6.962, 4.362, 11.138], [6.445, 9.036, 12.203], [1.681, 6.054, 9.348], [2.758, 2.194, 9.028], [0.517, 3.353, 16.466], [4.039, 3.289, 9.013], [7.384, 2.868, 10.634], [3.598, 0.368, 7.799], [8.024, 10.09, 8.543], [1.092, 6.906, 10.573], [6.279, 5.361, 10.082], [4.524, 2.376, 6.11], [1.084, 0.961, 5.878], [5.212, 10.276, 5.793], [9.383, 9.387, 5.989], [5.714, 9.31, 10.812], [5.454, 3.776, 15.237], [2.147, 7.836, 11.338], [1.238, 4.073, 5.976], [2.177, 0.593, 8.588], [4.113, 4.438, 7.767], [1.953, 9.963, 12.578], [6.049, 7.687, 5.779], [3.905, 2.499, 12.579], [2.629, 0.649, 5.397], [5.838, 8.003, 9.754], [0.3, 4.604, 17.432], [6.734, 9.429, 7.78], [9.28, 9.691, 7.595], [1.032, 0.646, 7.466], [6.067, 0.371, 10.288], [10.057, 3.286, 12.191], [0.05, 7.897, 9.844], [10.432, 10.447, 5.296], [4.257, 4.004, 6.209], [4.363, 0.362, 14.102], [5.826, 4.093, 12.275], [9.09, 8.184, 10.496], [8.411, 9.578, 10.015], [0.467, 5.274, 8.607], [7.213, 10.502, 16.16], [8.196, 7.034, 9.79], [9.409, 8.324, 12.063], [6.55, 6.152, 6.092], [5.38, 10.087, 23.851], [7.846, 8.668, 22.508], [2.831, 10.211, 23.964], [9.403, 9.716, 19.628], [1.862, 6.842, 20.268], [0.098, 1.534, 21.976], [6.102, 3.347, 20.104], [10.354, 10.239, 24.007], [9.682, 1.664, 23.654], [8.976, 2.922, 14.684], [0.139, 8.453, 21.925], [10.19, 5.842, 16.572], [9.449, 5.002, 23.521], [6.173, 1.269, 16.053], [4.964, 6.678, 15.863], [7.501, 6.953, 20.575], [1.273, 1.132, 18.388], [10.382, 5.215, 21.733], [2.942, 6.868, 23.892], [7.87, 4.816, 22.337], [7.752, 8.625, 19.364], [0.446, 3.327, 23.801], [8.315, 6.694, 23.982], [6.602, 10.272, 22.281], [3.663, 1.272, 17.953], [7.793, 7.53, 17.587], [9.125, 1.671, 17.594], [3.862, 8.215, 20.095], [5.41, 1.612, 22.045], [2.943, 4.901, 19.476], [4.085, 8.55, 23.402], [1.775, 3.323, 22.275], [10.105, 1.688, 15.874], [2.598, 8.578, 21.988], [1.487, 10.274, 22.358], [6.99, 4.838, 19.164], [4.137, 1.364, 23.655], [9.552, 7.648, 16.667], [7.198, 10.058, 17.715], [9.507, 8.343, 23.559], [0.255, 6.754, 23.863], [5.203, 8.43, 21.725], [2.676, 5.116, 22.047], [4.147, 9.656, 16.848], [5.663, 2.054, 24.663], [0.587, 8.48, 19.549], [4.079, 10.405, 20.093], [8.533, 3.274, 24.363], [6.811, 6.642, 22.464], [8.798, 5.298, 20.128], [7.921, 1.184, 22.933], [2.578, 7.413, 14.653], [4.205, 5.251, 23.556], [4.782, 2.717, 16.808], [2.49, 8.759, 18.749], [1.489, 3.151, 20.269], [5.412, 5.009, 21.886], [3.362, 3.328, 23.725], [1.323, 0.348, 15.664], [9.684, 7.026, 19.342], [3.173, 2.812, 15.586], [5.434, 7.08, 23.838], [2.615, 1.46, 22.133], [1.569, 6.778, 22.294], [2.74, 1.477, 19.809], [1.371, 10.368, 20.425], [5.894, 4.607, 24.343], [5.949, 2.068, 18.634], [2.224, 10.221, 17.284], [3.962, 3.221, 20.099], [5.35, 10.547, 18.522], [6.723, 3.121, 23.423], [8.202, 9.608, 13.456], [3.86, 4.08, 10.432], [1.788, 5.103, 17.897], [0.919, 8.123, 13.528], [0.026, 1.227, 13.662], [9.644, 8.192, 14.794], [8.663, 0.223, 15.499], [9.725, 1.63, 19.581], [8.021, 2.928, 20.597], [0.398, 8.834, 17.499], [4.303, 6.316, 19.582], [6.813, 10.238, 20.274], [6.69, 9.318, 15.147], [5.529, 8.438, 18.915], [7.965, 1.373, 12.863], [5.849, 2.038, 13.814], [3.469, 5.221, 15.265], [9.867, 4.271, 18.757], [2.451, 1.354, 13.906], [4.544, 8.782, 14.885], [5.812, 6.363, 17.871]]}, "run_times": ["melt and quench of 2 cells with the learned potential PET-MAD, 64 runs (165 atoms): 2,091 to 6,829 s each on 4 vCPUs (AMD EPYC, Intel Xeon).", "r²SCAN relaxation in VASP, 128 runs (165 atoms): 1,042 to 4,880 s each on 16 vCPUs (AMD EPYC, Intel Xeon).", "HSE06 single point in VASP, 4 runs (165 atoms): 1,781 to 2,546 s each on 16 vCPUs (AMD EPYC)."]}